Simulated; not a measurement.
{"formula": "Sr3Ga3SbSi2O14", "space_group": "P321", "property": "spin–orbit splittings at the band edges", "method": {"name": "r²SCAN with spin–orbit coupling", "program": "dft", "known_error": "In our tests on 11 semiconductors with no atom heavier than tellurium, r²SCAN's split-off energies were typically 5% under the measured ones (in Carrier and Wei, arXiv:cond-mat/0403409), while its gaps are usually too narrow, and its spin splittings have had only one test against measurement (Sakano et al., arXiv:1205.3005)."}, "notes": ["The bands, and so the gap, were made self-consistent with spin–orbit coupling, with no atom moved.", "Coordinates of k are in the reciprocal axes of the conventional cell.", "The remaining notes are on the crystal's structure and ground state.", "The gap in r²SCAN is typically 20 to 30% too narrow, by our tests."], "structure": {"cell": {"a": 8.285, "c": 5.09}, "sites": [["Sr", "3e", 0.4324, 0, 0], ["Ga", "3f", 0.7493, 0, 0.5], ["Sb", "1a", 0, 0, 0], ["Si", "2d", "1/3", "2/3", 0.4674], ["O", "2d", "1/3", "2/3", 0.7812], ["O", "6g", 0.0939, 0.2223, 0.771], ["O", "6g", 0.1681, 0.6953, 0.3347]], "relaxed_in": "r²SCAN", "starting_structure": "a calculated one from the Materials Cloud three-dimensional crystals database, as copied in the data set Massive Atomic Diversity"}, "values": {"r²SCAN_gap_without_the_coupling_eV": 4.39, "r²SCAN_gap_with_the_coupling_eV": 4.38, "valence_top_at": "near k = (0, 0, 0.33)", "conduction_bottom_at": "Γ", "valence_spin_splitting_meV": 14, "conduction_spin_splitting_meV": 0, "conduction_spin_splitting_coefficient_α_eV_Å": "under 0.05"}, "ground_state": {"method": "r²SCAN", "program": "dft", "energy_above_hull_meV_per_atom": 0, "magnetic_order": "none"}, "notes_on_the_results": {"notes": ["Without the coupling, neither edge is a threefold level that lies clear of the other bands, so no split-off energy is given.", "Spins at the valence edge: the band's two branches lie 14 meV apart, with their spins along [0 0 1]. The edge is a valley away from the k-points at which time reversal makes them meet, so it has no Rashba coefficient.", "Spins at the conduction edge: the band's two branches lie within 1 meV of each other. Near Γ they have no splitting that is linear in k, or one with a coefficient under 0.05 eV Å."]}, "run_times": {"this_property": ["r²SCAN+SOC single point with band energies (23 atoms, 36 k-points, with a search for the band edges): 3.8 min on 16 vCPUs (AMD EPYC)."]}}